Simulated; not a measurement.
{"formula": "Li5Cu4P6", "space_group": "Immm", "property": "Bader charges", "method": {"name": "r²SCAN, with Bader's analysis of the density", "program": "our DFT code", "known_error": "In our tests on over 100 crystals, our DFT code's and VASP's mean charges of an element differed by 0.01 e in the median, and by about 0.3 e at most, in perchlorates, where our DFT code's match a calculation with all the electrons."}, "notes": ["Sites are numbered by element in the order of the structure's list, and are given only where an element's atoms differ by 0.05 e or more.", "A Bader charge is not an oxidation state: in a salt it's usually smaller, and in an alloy it also counts how the atoms share the space.", "Our own script averages the atoms' charges, and gives any maximum of the density on a bond between two like atoms of a non-metal or metalloid to those atoms.", "Electrons between the atoms, as in an electride, count as an atom's unless the density has a maximum there."], "structure": {"cell": {"a": 3.851, "b": 8.664, "c": 12.643}, "sites": [["Li", "2a", 0, 0, 0], ["Li", "4h", 0, 0.1735, 0.5], ["Li", "4i", 0, 0, 0.2791], ["Cu", "8l", 0, 0.2674, 0.1736], ["P", "4j", 0.5, 0, 0.4144], ["P", "8l", 0, 0.3753, 0.3501]], "relaxed_in": "r²SCAN", "starting_structure": "a calculated one from the Materials Project"}, "values": {"mean_charges_e": {"Li": 0.88, "Cu": 0.15, "P": -0.83}, "charges_of_unlike_sites_e": {"P1": -0.94, "P2": -0.78}, "mean_basin_volumes_Å3": {"Li": 3.5, "Cu": 13.9, "P": 23.0}}, "ground_state": {"method": "r²SCAN", "program": "our DFT code", "energy_above_hull_meV_per_atom": 0, "magnetic_order": "none"}, "run_times": {"this_property": ["Our DFT code, r²SCAN single point with Bader charges (15 atoms, 432 k-points): 8 s on 16 vCPUs (AMD EPYC)."]}}